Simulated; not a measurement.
{"formula": "KRuIO6", "space_group": "P312", "property": "refractive index and optical absorption", "method": {"name": "r²SCAN by independent particles, moved to HSE06's gap, without excitons, local fields, phonons or spin–orbit coupling", "program": "dft", "known_error": "We have no test on magnets, and in our tests on 54 other crystals with direct gaps over 1.2 eV, it missed the refractive index measured below the gap by 3% on average."}, "notes": ["Spin–orbit coupling, which is left out, may change the gap and this spectrum.", "The onsets share the error of HSE06's gap. In our one test on a magnet of a 4d or 5d metal HSE06's gap was about 2 eV wider than the measured one, and in 44 magnetic insulators of 3d metals it missed by 0.7 eV on average.", "Coordinates of k are in the reciprocal axes of the conventional cell.", "The remaining notes are on the crystal's structure and ground state.", "The magnetic orders were compared without spin–orbit coupling, which is strong on Ru, and can change which is lowest.", "r²SCAN can choose the wrong magnetic order, or give one to a crystal that really has none."], "caution": "Some of these results are doubtful; see the notes after them.", "structure": {"cell": {"a": 5.208, "c": 5.953}, "sites": [["K", "1a", 0, 0, 0], ["Ru", "1d", "1/3", "2/3", 0.5], ["I", "1f", "2/3", "1/3", 0.5], ["O", "6l", 0.3895, 0.0092, 0.6831]], "relaxed_in": "r²SCAN", "starting_structure": "a calculated one from the Alexandria database"}, "values": {"refractive_index_at_long_wavelengths": 2.15, "electronic_permittivity": 4.68, "refractive_index_at_589_nm": 2.47, "refractive_index_at_589_nm_by_polarisation": {"across c": 2.77, "along c": 1.89}, "birefringence_at_long_wavelengths": 0.463, "birefringence_at_589_nm": 0.879, "abbe_number": null, "onset_of_direct_absorption_at_1_per_μm_eV": 1.95, "onset_above_band_gap_eV": 0.08, "onset_of_direct_absorption_at_10_per_μm_eV": 1.97, "direct_absorption_at_589_nm_per_μm": 20, "efficiency_of_an_ideal_solar_cell_0.5_μm_thick_by_direct_absorption_percent": 21.7}, "ground_state": {"method": "r²SCAN", "program": "dft", "energy_above_hull_meV_per_atom": 21, "magnetic_order": "ferromagnetic", "kind_of_order_is_decided_in_this_method": false}, "notes_on_the_results": {"notes": ["Every transition is moved up by 1.38 eV, which makes the least direct gap 1.95 eV, as in HSE06. The band gap in HSE06 is 1.87 eV, and without phonons nothing is absorbed between the two.", "The transition across r²SCAN's least direct gap, at a point near k = (0.33, 0.33, 0.42), is weak: its Kane energy 2|p|²/m is 0.22 eV, as a mean over polarisations (0.34 across c and 0.00 along c). No transition at that point up to 3.0 eV higher has a mean Kane energy of 1 eV. But absorption is strong just above that gap, so the transition across the least direct gap doesn't describe the edge.", "Some polarisation reaches 1 per μm at 1.95 eV, but from 3.22 to 3.50 eV none does, and only at 4.24 eV do they all. By axis, it is first reached at 1.95 eV across c and 4.24 eV along c. In between, the strongest absorption falls back to 0.00 per μm, at 3.38 eV.", "Up to 9 eV, the mean ε₂, smoothed by 0.1 eV, has 5 peaks, of which the lowest in energy and the most prominent are 4.9 at 2.1 eV, 3.5 at 4.6 eV, 2.9 at 5.2 eV and 4.9 at 7.1 eV.", "Light of 589 nm lies above the direct gap, so the index there is the real part of a complex one, which we haven't tested and which can change fast with the wavelength. The mean index doesn't rise from 656 nm to 486, where it is 2.77 and 1.77, so it has no Abbe number.", "The mean indices, the absorption, its onsets and the efficiency are from n and k averaged over the three principal polarisations, whose permittivities are the eigenvalues of the complex tensor. The electronic permittivity is the mean of those eigenvalues in the static limit, and so needn't be the mean index squared. At 589 nm the three polarisations have indices of 1.89, 2.77 and 2.77, and coefficients 4πk/λ of 0.02, 31 and 31 per μm. Where the polarisations differ much, a real film or powder can be far from their mean, depending on its grains' size and orientation.", "Sunlight (AM1.5G) offers 17.7 mA/cm² above the band gap of 1.87 eV, of which a film 500 nm thick on a mirror, with no reflection at its front, absorbs 15.0 by direct transitions. With only the radiative loss of a perfect absorber with that gap, a film's efficiency would be 21.7%. That is as uncertain as the absorption near the edge.", "The shift exceeds the gap that it corrects, so the strength of the absorption near the edge is uncertain. Where that absorption is strong, the index is uncertain too, even at long wavelengths. In a magnet one shift for all transitions is crude, and those within an ion's own shell, which colour many such crystals, are missing. If p, d or f levels of I form a band edge, spin–orbit coupling mixes them, which can brighten a weak or forbidden transition, though not one that parity forbids, and can shrink the spread between polarisations.", "The remaining notes are on the crystal's structure and ground state.", "The magnetic order is undecided, since the lowest states are too close to rank with confidence.", "Without a U, the gap in r²SCAN of a compound with moments on an open d shell can be several times too narrow."]}, "run_times": {"this_property": ["HSE06 single point with band energies (9 atoms, 4×4×4 k-mesh, bands at 3 k-points, spin-polarised): 19 s on 16 vCPUs (AMD EPYC).", "r²SCAN single point with independent-particle optics (9 atoms, 392 k-points, 75 bands, k·p interpolation between the k-points, spin-polarised): 2.0 min on 4 vCPUs (Intel Xeon).", "r²SCAN single point with independent-particle optics (9 atoms, 392 k-points, 1 k-point for the optics, 18 empty bands, spin-polarised): 99 s on 4 vCPUs (Intel Xeon).", "Together these used 20 vCPU-minutes."]}}